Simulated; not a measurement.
{"formula": "SrCa4Pd", "space_group": "Immm", "property": "orbital make-up of the electronic states", "method": {"name": "r²SCAN, with Löwdin's projections of the states", "program": "our DFT code", "known_error": "In our tests on 61 crystals, our DFT code and VASP agreed within 0.05 eV on a centre and 1 point on a share nine times in ten, but another choice of orbitals often changes a share by 10 to 60% of itself, and typically moves a centre by 0.1 eV, or by 0.3 for an early metal's d and 0.7 for a metal's p."}, "notes": ["Our DFT code projects the states on free atoms' orbitals, made orthogonal by Löwdin's method, and our own script averages over energy, so counts and shares are approximate.", "A shell's centre is the mean energy of the middle 80% of its filled states, over all its element's atoms, and its marks are the means around their 10% and 90% points. Its count includes its share of the bonds, so a formally empty shell has one too.", "Energies are from the Fermi level, and states are counted down to −12 eV. A shell may have gaps between its marks, so its centre is a mean and needn't be a level. Weight in a distant band can pull a mark far out, and the centre too.", "Densities of states are of both spins, and are converged to about 5%, except beside narrow peaks and in dips. Those at the Fermi level are averaged over about 0.1 eV, so beside a steep edge they take in its tail.", "The rest of the states lies in shells that aren't named, such as most elements' outer s, or in no orbital, as between the atoms. Most metals' empty p shells aren't projected on, so their neighbours' counts and shares take in part of that weight.", "The empty d shells of Sr and Ca are projected on for the shares, and not for the counts.", "The d shells of Sr and Ca are wide enough to take in part of the neighbours' states, so their weight at the Fermi level can be too high."], "values": {"filled_shells": {"Pd 4d": {"electrons_per_atom": 9.7, "centre_eV": -3.04, "lower_mark_eV": -3.6, "upper_mark_eV": -2.3}}, "states_at_the_fermi_level_per_eV_per_atom": 0.8, "mean_states_per_eV_per_atom_in_ranges_from_the_fermi_level": {"−1.5 to 0 eV": 0.64, "−0.3 to 0 eV": 0.75, "0 to 0.3 eV": 0.87, "0 to 1.5 eV": 1.25}, "shares_at_the_fermi_level_percent": {"Ca 3d": 45, "Sr 4d": 23, "Pd 4d": 3, "the rest": 30}, "states_at_the_fermi_level_per_eV_per_atom_of_its_element": {"Sr 4d": 1.1, "Ca 3d": 0.53, "Pd 4d": 0.13}}, "structure": {"cell": {"a": 6.629, "b": 7.964, "c": 17.616}, "sites": [["Sr", "4i", 0, 0, 0.2021], ["Ca", "4g", 0, 0.2307, 0], ["Ca", "4j", 0.5, 0, 0.3389], ["Ca", "8l", 0, 0.2485, 0.3955], ["Pd", "4f", 0.2886, 0.5, 0]], "relaxed_in": "r²SCAN", "starting_structure": "a calculated one from the Alexandria database"}, "ground_state": {"method": "r²SCAN", "program": "our DFT code", "energy_above_hull_meV_per_atom": 61, "magnetic_order": "none"}, "notes_on_the_results": {"notes": ["Within 1.5 eV of the Fermi level the density of states, per eV and atom and averaged over about 0.1 eV, is highest (1.58) at +0.80 eV. Within 1.5 eV of the Fermi level it is lowest (0.46) at the lower end of that range."]}, "run_times": {"this_property": ["Our DFT code, r²SCAN single point with density of states, 2 runs (12 atoms, 6×6×6 k-mesh, 11×11×11 k-mesh for the density of states): 35 to 43 s each on 16 vCPUs (AMD EPYC).", "Of these, the runs added for the analysis of the shells (methods run: r²SCAN) used 11 vCPU-minutes.", "Of these, the runs added for the analysis of the Fermi level (methods run: r²SCAN) used 9.3 vCPU-minutes.", "A calculation may also rest on runs that weren't added for it."]}}